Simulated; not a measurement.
{"formula": "LaTiIr2Al", "space_group": "I-4m2", "property": "electric field gradients and quadrupole couplings", "method": {"name": "r²SCAN", "program": "dft", "known_error": "These runs use's own PAW data, which differ from the ground state's."}, "notes": ["The gradients are for atoms at rest. Vzz is the tensor's principal value of largest size. A coupling is the size of eQVzz/h, for the isotope's tabulated quadrupole moment Q (Stone, IAEA, INDC(NDS)-0833, 2021).", "Spin–orbit coupling is left out, which can move the gradients at and beside Ir. In our tests it moved some heavy elements' by next to nothing, and Bi's in Bi₂Se₃ by over half."], "caution": "Some of these results are doubtful; see the notes after them.", "structure": {"cell": {"a": 4.105, "c": 11.498}, "sites": [["La", "2a", 0, 0, 0], ["Ti", "2c", 0, 0.5, 0.25], ["Ir", "4e", 0, 0, 0.382], ["Al", "2d", 0, 0.5, 0.75]], "relaxed_in": "r²SCAN", "starting_structure": "a calculated one from the Alexandria database"}, "values": {"sites": {"La": {"Vzz_1e21_V_per_m2": 7.88, "asymmetry": 0.0, "isotope": "139La", "quadrupole_coupling_size_MHz": 39.2, "highest_NQR_line_MHz": 8.41}, "Ti": {"Vzz_1e21_V_per_m2": 1.74, "asymmetry": 0.0, "isotope": "49Ti", "quadrupole_coupling_size_MHz": 10.4, "highest_NQR_line_MHz": 2.23}, "Ir": {"Vzz_1e21_V_per_m2": -30.8, "asymmetry": 0.81, "Vzz_axis": "along c (towards a neighbouring Ir)", "isotope": "191Ir", "quadrupole_coupling_size_MHz": 607, "highest_NQR_line_MHz": 335}, "Al": {"Vzz_1e21_V_per_m2": 0.22, "asymmetry": 0.0, "isotope": "27Al", "quadrupole_coupling_size_MHz": 0.79, "highest_NQR_line_MHz": 0.237}}}, "ground_state": {"method": "r²SCAN", "program": "dft", "energy_above_hull_meV_per_atom": 0, "magnetic_order": "none"}, "notes_on_the_results": {"notes": ["By Löwdin's projections in the DFT code, Ir's d orbitals hold 8.10 electrons, and dxy + dx²−y² − (dxz + dyz)/2 − dz² is +0.11, with z along the axis of Vzz. These counts move charge from anions to cations, so they compare only between sites with like neighbours, and to about 0.03 electron. A positive imbalance makes Vzz more positive, but uneven p orbitals, which aren't counted, often outweigh it.", "The gradient at Ir is less sure than the known error says.", "At La, Ti and Al, a coarser mesh of k-points may change the gradient by up to a quarter, or by 0.04 × 10²¹ V/m² where it is small.", "Where the asymmetry is near 1, Vzz's sign and axis say little."]}, "run_times": {"this_property": ["r²SCAN single point with electric field gradients (5 atoms, 4,000 k-points): 83 s on 4 vCPUs (Intel Xeon).", "r²SCAN single point with electric field gradients on a coarser k-mesh as a check (5 atoms, 1,944 k-points): 64 s on 4 vCPUs (Intel Xeon).", "r²SCAN single point (5 atoms, 864 k-points): 16 s on 4 vCPUs (AMD EPYC).", "Together these used 11 vCPU-minutes."]}}